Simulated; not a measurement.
{"material": "amorphous Al₂O₃", "defect": "S in place of O", "method": "These results are calculated by density functional theory, in the hybrid HSE06 unless a key names another functional. The film is modelled by 6 periodic cells, with no surface, which were chosen from 8 for a low energy and a wide gap. First the learned potential PET-MAD-S 1.6 quenched them from the melt at about 60 K/ps, with springs to keep hot anions from pairing. r²SCAN then aged each by keeping whichever of over 100 local disturbances lowered it, and r²SCAN+rVV10 relaxed it to zero stress. Plain r²SCAN then relaxed its atoms once more. Each site is a random O atom of a cell. The film only relaxes about the defect, and isn't melted or annealed with it, so an impurity that was there during growth may be bonded otherwise. Our plane-wave PAW DFT code relaxed each charge at fixed volume and spin, first in r²SCAN (500 eV) from distorted starts and from the neighbouring charges' structures, and then in HSE06 (450 eV) from the best of those, at the k-point (¼, ¼, ¼), with Γ too for the band edges. Spin–orbit coupling and zero-point motion are left out. Charged cells have Kumagai and Oba's correction, and vertical levels that of Gake et al., both in our own code, with the film's dielectric constants from perturbation theory in r²SCAN, at Γ in one to three of its cells.", "known_error": "In our tests, mostly on vacancies, H and main-group guests in oxides and nitrides, a site's thermodynamic level in HSE06 moved by 0.05 eV in VASP at the same structures (root mean square), by 0.2 in a cell four times as large, and by 0.2 with 60% more starts, which moved a mean of six sites by 0.1. Most hardly moved, and a few by 1 eV or more. Those starts moved HSE06's vertical levels by 0.4 eV, and formation energies in both HSE06 and r²SCAN by 0.2, apart from two sites in Si₃N₄. Where we compared them, HSE06's gaps of such cells lay from about 1.5 eV under measured ones (SiO₂ and AlN) to about 1 over (Nb₂O₅), so whether a level near an edge is in a real film's gap isn't settled.", "check_against_measurements": "In HSE06, eleven vertical levels in amorphous oxides were 0.9 eV from measured absorption, photoemission and detrapping energies (root mean square), which misses our bar of 0.6, though an absorption also has the attraction that these leave out. The error in a change was 1.2 eV, against 2.1 for predicting none. HSE06's thermodynamic levels in two silicate glasses failed against redox potentials in melts: under 80% of pairs were in order, and changes were worse than predicting none. A melt compensates each charge and these cells don't, and the errors follow the defect's charge, by about 1 eV for each unit.", "definitions": "A level is the Fermi level at which two relaxed charges are equal in energy, whatever barrier lies between them. A vertical level keeps the atoms of its first charge, and has no attraction between electron and hole. Each method's edges are its own highest filled and lowest empty levels of the same cell with nothing added. They can be tail states, and they and the film's own traps can lie on the miscoordinated atoms that a fast quench leaves. U is the level at which a charge gains an electron less that at which it loses one. It is given only at sites where every carrier is on or beside the defect, so its mean needn't be the difference of the mean levels. A carrier counts as spread if under about half of it lies in a sphere of 15 atoms' volume. So small a cell can't hold a shallow, hydrogen-like state. A state with no unpaired electron is spin-restricted. Each method has its own state of each charge, which is the lowest that it found, except that one with a spread carrier has to be 0.7 eV lower to count, and one with a carrier trapped elsewhere 0.5 eV. Charges that weren't tried can be lower, as the film itself can trap further carriers. A bond is any contact within 0.45 Å of the covalent radii's sum that no third atom bridges at over 80°. Formation energies have the Fermi level at the method's own valence edge, and exchange atoms with orthorhombic S₈ and O₂ molecules. They leave out what the glass itself gained, where undoing the defect shows a gain. An atom's spin or share is that in its Voronoi cell.", "charges_tried": ["+2", "+1", "0", "−1"], "site": "6 of 6", "place_angstrom": [5.5, 3.97, 2.48], "bonds_of_the_O_that_was_there_in_r2scan": "Al at 1.73, Al at 1.86, Al at 1.86 Å", "the_host_cells_atoms_by_number_of_bonds_in_r2scan": {"Al": {"4": 23, "5": 18, "6": 3}, "O": {"2": 2, "3": 60, "4": 4}}, "structure_before_relaxing_made_from_the_r2scan_host": {"lattice_angstrom": [[10.379, -0.126, -0.168], [-0.122, 10.994, 0.298], [-0.164, 0.294, 10.325]], "positions_angstrom": {"Al1": [9.37, 5.5, 9.98], "Al2": [4.65, 4.14, 8.92], "Al3": [6.24, 9.67, 0.53], "Al4": [5.31, 1.0, 8.33], "Al5": [2.15, 4.43, 6.67], "Al6": [9.16, 10.41, 7.39], "Al7": [10.15, 7.38, 1.06], "Al8": [6.72, 7.25, 6.27], "Al9": [5.57, 5.66, 3.26], "Al10": [0.75, 8.6, 6.04], "Al11": [1.83, 10.7, 7.97], "Al12": [3.55, 9.36, 9.43], "Al13": [1.16, 7.33, 8.89], "Al14": [2.05, 1.73, 5.33], "Al15": [7.47, 1.43, 6.8], "Al16": [10.28, 11.08, 3.56], "Al17": [8.65, 8.2, 3.78], "Al18": [3.04, 5.98, 4.01], "Al19": [3.95, 3.55, 1.84], "Al20": [4.0, 6.62, 7.93], "Al21": [2.92, 0.42, 2.65], "Al22": [7.67, 2.97, 0.29], "Al23": [0.22, 1.63, 0.87], "Al24": [8.01, 4.48, 5.14], "Al25": [8.55, 0.62, 9.44], "Al26": [1.61, 8.7, 3.57], "Al27": [1.1, 4.72, 2.21], "Al28": [7.91, 8.29, 9.04], "Al29": [9.87, 2.8, 3.22], "Al30": [7.86, 5.78, 2.03], "Al31": [0.35, 6.05, 4.68], "Al32": [4.38, 8.55, 2.34], "Al33": [7.7, 0.39, 2.15], "Al34": [0.78, 10.07, 10.88], "Al35": [10.03, 5.36, 7.37], "Al36": [4.69, 3.72, 5.64], "Al37": [6.99, 10.04, 4.84], "Al38": [2.98, 2.4, 10.17], "Al39": [3.97, 9.02, 6.15], "Al40": [5.11, 0.81, 4.88], "Al41": [5.52, 6.89, 0.17], "Al42": [7.06, 4.31, 7.69], "Al43": [6.58, 2.65, 3.2], "Al44": [0.52, 2.28, 8.1], "O45": [4.55, 5.19, 4.71], "O46": [7.18, 8.22, 4.81], "O47": [6.41, 8.48, 9.95], "O48": [0.77, 9.97, 4.61], "O49": [6.97, 5.53, 6.29], "O50": [1.69, 1.3, 7.05], "O51": [0.57, 3.09, 1.83], "O52": [8.92, 2.34, 10.09], "O53": [8.6, 4.95, 8.4], "O54": [5.81, 9.51, 2.21], "O55": [10.44, 4.52, 3.46], "O56": [5.61, 1.06, 6.58], "O57": [8.2, 3.13, 3.87], "O58": [7.76, 3.13, 6.46], "O59": [5.17, 9.98, 5.28], "O60": [2.89, 7.78, 8.69], "O61": [2.81, 4.63, 2.67], "O62": [3.76, 3.77, 0.11], "O63": [8.71, 7.18, 10.12], "O64": [7.9, 10.87, 6.22], "O65": [0.64, 3.85, 7.33], "O66": [8.39, 4.48, 0.94], "O67": [7.63, 10.67, 0.83], "O68": [3.2, 5.08, 7.87], "O69": [1.29, 2.3, 9.73], "O70": [0.74, 8.18, -0.24], "O71": [4.92, 7.58, 6.72], "O72": [1.93, 5.6, 5.42], "O73": [5.42, 2.56, 4.56], "O74": [4.33, 7.06, 3.25], "O75": [9.32, 1.2, 2.35], "O76": [6.41, 3.8, 9.38], "O77": [3.05, 9.62, 2.83], "O78": [6.94, 1.99, 1.59], "O79": [3.31, 0.85, 4.36], "O80": [7.06, 1.18, 8.53], "O81": [4.19, 8.06, 0.6], "O82": [9.46, 1.14, 7.66], "O83": [2.98, 3.16, 5.77], "O84": [8.5, 10.0, 3.59], "O85": [2.47, 8.45, 5.41], "O86": [6.21, 6.28, 1.62], "O87": [0.34, 5.85, 1.19], "O88": [2.14, 10.47, 9.74], "O89": [10.05, 7.63, 4.68], "O90": [1.61, 6.89, 3.4], "O91": [10.93, 8.78, 1.91], "O92": [3.58, 1.74, 1.61], "O93": [5.32, 3.91, 7.24], "O94": [10.02, 11.2, 10.48], "O95": [4.12, 2.17, 8.88], "O96": [3.39, 10.0, 7.56], "O97": [0.5, 5.73, 9.14], "O98": [4.87, 10.58, 9.69], "O99": [1.16, 11.48, 2.37], "O100": [6.63, 0.63, 3.67], "O101": [5.1, 6.08, 9.18], "O102": [7.79, 7.94, 7.4], "O103": [0.53, 7.24, 7.24], "O104": [0.4, 9.88, 7.29], "O105": [7.31, 5.49, 3.72], "O106": [0.53, 1.77, 4.43], "O107": [8.49, 9.93, 8.92], "O108": [8.81, 7.24, 2.33], "O109": [9.52, 5.26, 5.68], "S110": [5.5, 3.97, 2.48]}}, "gap_in_hse06_ev": 5.28, "gap_in_r2scan_ev": 4.16, "levels": [{"charges": "+2/+1", "above_valence_edge_in_hse06_ev": 1.94, "below_conduction_edge_in_hse06_ev": 3.34, "above_valence_edge_in_r2scan_ev": 0.87}, {"charges": "+1/0", "above_valence_edge_in_hse06_ev": 1.14, "below_conduction_edge_in_hse06_ev": 4.14, "above_valence_edge_in_r2scan_ev": 0.38}, {"charges": "0/−1", "above_valence_edge_in_hse06_ev": 5.63, "below_conduction_edge_in_hse06_ev": -0.35, "above_valence_edge_in_r2scan_ev": 4.71, "notes_on_hse06": ["Here it lies above the conduction edge, so charge −1 is at best metastable.", "Here a carrier lies mainly on the film's atoms beyond the defect's first neighbours at charge −1, in a trap that the film has anyway or that the defect made."]}, {"charges": "+2/0", "above_valence_edge_in_hse06_ev": 1.54, "below_conduction_edge_in_hse06_ev": 3.74, "above_valence_edge_in_r2scan_ev": 0.63}], "vertical_levels": [{"from_charge": "+2", "to_charge": "+1", "above_valence_edge_in_hse06_ev": 4.93, "below_conduction_edge_in_hse06_ev": 0.35}, {"from_charge": "+1", "to_charge": "+2", "above_valence_edge_in_hse06_ev": -0.78, "below_conduction_edge_in_hse06_ev": 6.06, "notes_on_hse06": ["Here it lies within the valence band."]}, {"from_charge": "+1", "to_charge": "0", "above_valence_edge_in_hse06_ev": 3.14, "below_conduction_edge_in_hse06_ev": 2.14}, {"from_charge": "0", "to_charge": "+1", "above_valence_edge_in_hse06_ev": -0.3, "below_conduction_edge_in_hse06_ev": 5.58, "notes_on_hse06": ["Here it lies within the valence band."]}], "u_by_charge_in_hse06_ev": {"+1": -0.8}, "states_in_hse06": [{"charge": "+2", "unpaired_electrons": 0, "carriers": "on or beside the defect", "lowest_of_the_charges_tried_at_fermi_levels": "below 1.54 eV", "formation_energy_in_r2scan_ev": 3.73, "correction_included_in_hse06_ev": 1.08, "bonds_of_the_added_S": "O at 1.73, Al at 2.22, Al at 2.58 Å", "new_bonds_between_anions": ["O78–S110 at 1.72 Å"], "unpaired_electrons_tried_in_either_method": [0, 2], "starts": {"HSE06": 2, "r²SCAN": 15}, "largest_force_ev_per_angstrom": 0.039, "relaxed_positions_of_atoms_that_moved_over_0.15_angstrom": {"Al8": [6.59, 7.16, 6.48], "Al9": [5.86, 6.45, 3.76], "Al16": [10.39, 11.2, 3.62], "Al17": [8.48, 7.77, 3.86], "Al19": [3.82, 3.55, 1.7], "Al20": [3.98, 6.63, 8.12], "Al32": [4.37, 8.74, 2.4], "Al33": [7.68, -0.25, 2.33], "Al36": [4.83, 3.77, 5.53], "Al37": [6.92, 9.84, 5.05], "Al41": [5.52, 6.94, 0.34], "Al43": [6.97, 2.24, 3.49], "O45": [4.75, 5.26, 4.56], "O46": [6.79, 7.82, 4.79], "O53": [8.69, 4.83, 8.41], "O57": [8.36, 3.18, 3.94], "O62": [3.66, 3.73, -0.01], "O71": [4.83, 7.52, 6.82], "O72": [2.09, 5.62, 5.41], "O74": [4.32, 7.37, 3.49], "O75": [9.07, 0.98, 2.66], "O78": [6.74, 2.39, 1.66], "O81": [4.23, 8.18, 0.69], "O83": [3.13, 3.21, 5.71], "O84": [8.18, 9.53, 3.77], "O86": [6.16, 6.44, 1.9], "O101": [5.1, 6.12, 9.35], "O102": [7.66, 8.12, 7.37], "O105": [7.57, 5.68, 3.82], "O109": [9.65, 5.19, 5.71], "S110": [5.99, 3.9, 1.97]}}, {"charge": "+1", "unpaired_electrons": 1, "carriers": "on or beside the defect", "formation_energy_in_r2scan_ev": 4.6, "correction_included_in_hse06_ev": 0.31, "bonds_of_the_added_S": "Al at 2.15, Al at 2.31, Al at 2.66, Al at 2.68 Å", "atoms_with_most_spin": [{"atom": "S110", "spin": 0.62}, {"atom": "O78", "spin": 0.19, "from_the_added_atom_angstrom": 2.4, "bonds": "Al at 1.81, Al at 1.82, Al at 1.95 Å"}], "unpaired_electrons_tried_in_either_method": [1], "starts": {"HSE06": 1, "r²SCAN": 12}, "largest_force_ev_per_angstrom": 0.016, "relaxed_positions_of_atoms_that_moved_over_0.15_angstrom": {"Al8": [6.65, 7.19, 6.4], "Al9": [5.84, 6.43, 3.72], "Al16": [10.46, 11.21, 3.6], "Al17": [8.53, 8.02, 3.8], "Al19": [3.72, 3.57, 1.7], "Al32": [4.35, 8.74, 2.35], "Al33": [7.67, 0.15, 2.21], "Al36": [4.78, 3.84, 5.59], "Al43": [6.78, 2.41, 3.38], "O45": [4.68, 5.32, 4.61], "O46": [6.86, 7.85, 4.71], "O54": [5.73, 9.75, 2.18], "O62": [3.59, 3.76, -0.02], "O74": [4.3, 7.36, 3.43], "O75": [9.25, 1.06, 2.56], "O84": [8.14, 9.73, 3.63], "O86": [6.22, 6.53, 1.87], "O101": [5.09, 6.1, 9.34], "S110": [5.82, 3.97, 1.98]}}, {"charge": "0", "unpaired_electrons": 0, "lowest_of_the_charges_tried_at_fermi_levels": "above 1.54 eV", "formation_energy_in_r2scan_ev": 4.98, "bonds_of_the_added_S": "Al at 2.11, Al at 2.27, Al at 2.29 Å", "unpaired_electrons_tried_in_either_method": [0], "starts": {"HSE06": 2, "r²SCAN": 9}, "largest_force_ev_per_angstrom": 0.031, "relaxed_positions_of_atoms_that_moved_over_0.15_angstrom": {"Al9": [5.64, 5.96, 3.38], "Al19": [3.68, 3.54, 1.71], "Al33": [7.69, 0.22, 2.14], "Al43": [6.69, 2.44, 3.27], "O54": [5.79, 9.68, 2.19], "O62": [3.54, 3.74, -0.02], "O78": [6.99, 1.82, 1.61], "O86": [6.34, 6.68, 1.76], "S110": [5.69, 4.1, 2.06]}}, {"charge": "−1", "unpaired_electrons": 1, "carriers": "some trapped elsewhere in the film", "formation_energy_in_r2scan_ev": 9.7, "correction_included_in_hse06_ev": 0.11, "bonds_of_the_added_S": "Al at 2.11, Al at 2.28, Al at 2.30 Å", "atoms_with_most_spin": [{"atom": "Al21", "spin": 0.37, "from_the_added_atom_angstrom": 4.4, "bonds": "O at 1.82, O at 1.84, O at 1.87, O at 1.91 Å"}, {"atom": "Al40", "spin": 0.13, "from_the_added_atom_angstrom": 4.3, "bonds": "O at 1.85, O at 1.85, O at 1.85, O at 1.87, O at 1.97 Å"}], "unpaired_electrons_tried_in_either_method": [1], "starts": {"HSE06": 4, "r²SCAN": 12}, "largest_force_ev_per_angstrom": 0.011, "relaxed_positions_of_atoms_that_moved_over_0.15_angstrom": {"Al9": [5.64, 5.92, 3.37], "Al16": [10.58, 11.19, 3.56], "Al19": [3.69, 3.6, 1.66], "Al21": [3.18, 0.45, 2.62], "Al33": [7.78, 0.19, 2.17], "Al43": [6.68, 2.39, 3.27], "O62": [3.56, 3.81, -0.08], "O75": [9.4, 1.06, 2.43], "O78": [7.09, 1.81, 1.63], "O79": [3.2, 0.79, 4.49], "O84": [8.28, 9.81, 3.55], "O86": [6.34, 6.64, 1.75], "O92": [3.42, 1.85, 1.45], "O99": [1.32, 11.5, 2.37], "O100": [6.74, 0.61, 3.78], "O108": [8.92, 7.14, 2.38], "S110": [5.71, 4.07, 2.05]}}]}